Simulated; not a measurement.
{"formula": "Ca2LaCu2GaO7", "space_group": "Ima2", "property": "relaxed structure and formation energy", "method": {"name": "r²SCAN", "program": "dft", "known_error": "On oxides and halides in our tests, it missed measured formation enthalpies by 0.07 eV per atom and volumes by 1% on average. Its competing phases and elements may have used any of our builds. Put on one zero, their energies agreed within 0.13 meV per atom in nine of ten, but about one magnetic run in fifty ended in another state."}, "notes": ["A learned potential took the relaxation's first steps, and DFT finished it. No distortion of lower symmetry was looked for, except any that an order of spins or orbitals brings, so the crystal may be unstable against one.", "The hull is built from a list of measured and predicted phases of these elements, in the same method. Most of those were relaxed by a learned potential and then loosely by DFT, which in a few left the potential's cell as it was.", "In our tests the cohesive energies of 22 transition metals missed by 0.4 eV per atom on average, and a compound carries its elements' errors in proportion.", "A label such as O1 counts that element's sites, in the structure's order.", "The relaxed crystal is itself among the listed phases, one from the Materials Project.", "r²SCAN can choose the wrong magnetic order, or give one to a crystal that really has none."], "caution": "Some of these results are doubtful; see the notes after them.", "values": {"formation_energy_eV_per_atom": -2.337, "energy_above_hull_meV_per_atom": 47, "cohesive_energy_eV_per_atom": 5.31, "band_gap_eV": 0.46, "gap_is_direct": false, "least_direct_gap_eV": 0.83, "density_g_per_cm3": 5.29, "volume_Å3_per_atom": 12.75, "magnetic_order": "antiferromagnetic", "kind_of_order_is_decided_in_this_method": true, "net_moment_μB_per_formula_unit": 0.0, "dimensions_of_bonding": 3, "is_polar": true, "nearest_neighbours_Å": {"Ga–O": 1.81, "Cu–O": 1.93, "Ca–O": 2.29, "La–O": 2.46}, "neighbours": {"Ca": "8 O at 2.29 to 3.15 Å and 2 Cu at 3.05 Å [1 more O at 3.44 Å]", "La": "8 O at 2.46 to 2.59 Å [LaO₈ cube]", "Cu": "5 O at 1.93 to 2.21 Å [CuO₅ square pyramid]", "Ga": "4 O (2 at 1.81, 1 at 1.90 and 1 at 1.91 Å) [GaO₄ tetrahedron, angles 106 to 119°]", "O1": "2 Ga at 1.90 and 1.91 Å (123° apart) and 2 Ca at 2.39 Å", "O2 and O3": "2 Cu at 1.93 to 1.98 Å (166 to 172° apart), 2 La at 2.46 to 2.59 Å and 2 Ca at 2.54 to 2.82 Å", "O4": "1 Ga at 1.81 Å, 1 Cu at 2.21 Å and 3 Ca (1 at 2.29, 1 at 2.38 and 1 at 3.15 Å)"}, "shortest_distances_of_other_pairs_Å": {"La–Cu": 3.25, "Ca–Ga": 3.34, "Ga–Ga": 3.35, "Ca–La": 3.42, "Ca–Ca": 3.58, "Cu–Cu": 3.61, "Cu–Ga": 3.74, "La–La": 3.88}, "lowest_mixture_of_other_formulas": [{"formula": "CaLaGaO4", "space_group": "Pnma", "share_of_atoms": 0.538, "formation_energy_eV_per_atom": -3.053, "structure_is_from": "the Materials Project"}, {"formula": "CaCu3O4", "space_group": "Pm-3n", "share_of_atoms": 0.369, "formation_energy_eV_per_atom": -1.402, "structure_is_from": "the Materials Project"}, {"formula": "Ca2CuO3", "space_group": "Immm", "share_of_atoms": 0.092, "formation_energy_eV_per_atom": -2.418, "structure_is_from": "the Materials Project"}], "energy_above_that_mixture_meV_per_atom": 47}, "structure": {"cell": {"a": 22.078, "b": 5.557, "c": 5.405}, "sites": [["Ca", "8c", 0.1546, 0.0381, 0], ["La", "4a", 0, 0, 0.0222], ["Cu", "8c", 0.0818, 0.5033, 0.0212], ["Ga", "4b", 0.25, 0.5717, 0.9815], ["O", "4b", 0.25, 0.6182, 0.6313], ["O", "8c", 0.0709, 0.2438, 0.2679], ["O", "8c", 0.0758, 0.7444, 0.2776], ["O", "8c", 0.1793, 0.0685, 0.5723]], "relaxed_in": "r²SCAN", "before_relaxation": {"source": "a calculated one from the Alexandria database", "space_group": "Ima2", "cell": {"a": 22.325, "b": 5.617, "c": 5.45}, "sites": [["Ca", "8c", 0.1549, 0.0414, 0], ["La", "4a", 0, 0, 0.0238], ["Cu", "8c", 0.0816, 0.5039, 0.0223], ["Ga", "4b", 0.25, 0.5716, 0.9863], ["O", "4b", 0.25, 0.6164, 0.6341], ["O", "8c", 0.0702, 0.2434, 0.2691], ["O", "8c", 0.0741, 0.7436, 0.2794], ["O", "8c", 0.1797, 0.0703, 0.579]]}}, "notes_on_the_results": {"notes": ["Through its 8 O, Ca shares faces with 2 Ca, 1 La and 3 Cu, edges with 1 Cu and 1 Ga, and corners with 5 Ca, 4 La and 3 Ga. Through its 8 O, La shares faces with 2 Ca, edges with 4 La and 8 Cu, and corners with 8 Ca. Through its 5 O, Cu shares faces with 3 Ca, edges with 1 Ca and 4 La, and corners with 4 Cu (Cu–O–Cu 166 to 172°) and 1 Ga. Through its 4 O, Ga shares edges with 2 Ca, and corners with 6 Ca, 2 Cu and 2 Ga (Ga–O–Ga 123°).", "The formation energy is relative to fcc Ca, double hcp La, fcc Cu, α-Ga and O₂ molecules.", "Another structure of this formula, one from the Materials Project in space group P1, lies 8 meV per atom below the crystal. That structure has a formation energy of −2.346 eV per atom and 12.7 Å³ per atom, and is listed with 26 atoms in its primitive cell. On its own mesh of k-points, that structure's gap is 0.4 eV in r²SCAN (a full calculation may find another magnetic order, and a gap that differs by about 1 eV).", "The band gap is indirect, from the zone-boundary point k = (0.5, 0.5, 0) to the zone-boundary point k = (0, 0.5, 0.5). The least direct gap lies at the zone-boundary point k = (0, 0.5, 0.5). Here k is in the reciprocal axes of the conventional cell.", "Without a U, the gap in r²SCAN of a compound with moments on an open d shell can be several times too narrow."]}, "run_times": {"relaxation_and_ground_state": ["The learned potential PET-MAD, first guess at the structure, which DFT may not use (26 atoms): 18 s on 4 vCPUs (AMD EPYC).", "r²SCAN single point, 4 runs (26 atoms): from 33 s (72 k-points, light settings) to 1.7 min (25 k-points, spin-polarised) on 4 vCPUs (Intel Xeon), summing to 4.4 min.", "r²SCAN single point, 15 runs (spin-polarised): from 25 s (26 atoms, 72 k-points, light settings) to 2.9 min (26 atoms, 243 k-points) on 16 vCPUs, summing to 17 min.", "r²SCAN relaxation, 5 runs (26 atoms): from 69 s (243 k-points, 5 steps) to 2.5 min (147 k-points, spin-polarised, 8 steps) on 16 vCPUs (Intel Xeon), summing to 8.4 min.", "r²SCAN single point (26 atoms, 72 k-points, spin-polarised, light settings): 3.4 min on 16 vCPUs (Intel Xeon).", "r²SCAN single point with band energies, 3 runs (26 atoms, 147 k-points, spin-polarised): from 84 s (bands at 155 k-points) to 2.2 min (bands at 30 k-points) on 16 vCPUs, summing to 5.6 min.", "Together these used 9.4 vCPU-hours."]}}